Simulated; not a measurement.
{"formula": "NiGe2", "space_group": "Cmce", "property": "shifts of the vibrations at Γ with pressure", "method": {"name": "harmonic modes at Γ, from force constants by perturbation theory in r²SCAN, in cells with 2% less and more volume, with the shape and atoms relaxed", "program": "The DFT code, with our own scripts for the modes and their slopes", "known_error": "In our only test on a metal, Sb, the slope was nearly twice the measured one, while in 14 insulators without moments, half of 62 measured slopes, all under 10 cm⁻¹ per GPa, were met within 0.4."}, "notes": ["A Grüneisen parameter is −d ln ν/d ln V, and a slope is that times the frequency over the bulk modulus, both at zero pressure and 0 K.", "In our tests, two codes' Grüneisen parameters differed by up to 0.15 for lines above 170 cm⁻¹, and mostly by up to 0.4 for those from 90 to 150, and none under 90 was compared. For a line near 90 cm⁻¹ that pressure softens fast, they were −5.9 and −4.4.", "In our tests on 20 non-magnetic metals in r²SCAN, 1.5 times the k-points along each axis changed the highest line's Grüneisen parameter by 3% or less in 18, and by 10 and 14% in the other two.", "The k-points can move a metal's low modes far: in our tests a denser mesh raised one by half in one metal, and made a large imaginary one real in another.", "The remaining notes are on the crystal's structure and ground state.", "A real form can lie above another if it is made at high pressure or temperature. DFT can also misrank two forms, as r²SCAN puts rutile above anatase, and hcp Co above bcc."], "caution": "Some of these results are doubtful; see the notes after them.", "structure": {"cell": {"a": 10.806, "b": 5.74, "c": 5.731}, "sites": [["Ni", "8d", 0.1156, 0, 0], ["Ge", "8e", 0.25, 0.2445, 0.25], ["Ge", "8f", 0, 0.1546, 0.3434]], "relaxed_in": "r²SCAN", "starting_structure": "a calculated one from the Materials Project"}, "values": {"highest_mode_slope_cm-1_per_GPa": 4.5, "highest_mode_gruneisen_parameter": 2.11, "least_gruneisen_parameter_of_modes_from_50_cm-1": 1.3, "modes": [{"frequency_cm-1": 92, "symmetry": "B1g", "allowed_in": "Raman", "gruneisen_parameter": 2.3, "slope_cm-1_per_GPa": 1.7, "kinetic_energy_and_motion": "Ge 67%, Ni 33%"}, {"frequency_cm-1": 102, "symmetry": "B2u", "allowed_in": "infrared", "gruneisen_parameter": 1.8, "slope_cm-1_per_GPa": 1.5, "kinetic_energy_and_motion": "Ge 93%"}, {"frequency_cm-1": 104, "symmetry": "B2g", "allowed_in": "Raman", "gruneisen_parameter": 1.4, "slope_cm-1_per_GPa": 1.1, "kinetic_energy_and_motion": "Ni 58%, Ge 42%; stretches Ge–Ge and Ni–Ge"}, {"frequency_cm-1": 104, "symmetry": "B1u", "allowed_in": "infrared", "gruneisen_parameter": 1.5, "slope_cm-1_per_GPa": 1.3, "kinetic_energy_and_motion": "Ge 92%"}, {"frequency_cm-1": 105, "symmetry": "Ag", "allowed_in": "Raman", "gruneisen_parameter": 2.5, "slope_cm-1_per_GPa": 2.1, "kinetic_energy_and_motion": "Ge 100%"}, {"frequency_cm-1": 105, "symmetry": "B3u", "allowed_in": "infrared", "gruneisen_parameter": 2.6, "slope_cm-1_per_GPa": 2.2, "kinetic_energy_and_motion": "Ge 99%"}, {"frequency_cm-1": 109, "symmetry": "B1g", "allowed_in": "Raman", "gruneisen_parameter": 1.5, "slope_cm-1_per_GPa": 1.3, "kinetic_energy_and_motion": "Ge 66%, Ni 34%"}, {"frequency_cm-1": 125, "symmetry": "Au", "allowed_in": "neither Raman nor infrared", "gruneisen_parameter": 1.6, "slope_cm-1_per_GPa": 1.7, "kinetic_energy_and_motion": "Ge 54%, Ni 46%"}, {"frequency_cm-1": 128, "symmetry": "B1u", "allowed_in": "infrared", "gruneisen_parameter": 1.5, "slope_cm-1_per_GPa": 1.5, "kinetic_energy_and_motion": "Ge 56%, Ni 44%"}, {"frequency_cm-1": 128, "symmetry": "B1g", "allowed_in": "Raman", "gruneisen_parameter": 1.3, "slope_cm-1_per_GPa": 1.3, "kinetic_energy_and_motion": "Ni 59%, Ge 41%; stretches Ge–Ge"}, {"frequency_cm-1": 134, "symmetry": "Au", "allowed_in": "neither Raman nor infrared", "gruneisen_parameter": 2.0, "slope_cm-1_per_GPa": 2.2, "kinetic_energy_and_motion": "Ge 69%, Ni 31%; stretches Ge–Ge and Ni–Ge"}, {"frequency_cm-1": 140, "symmetry": "B1u", "allowed_in": "infrared", "gruneisen_parameter": 2.1, "slope_cm-1_per_GPa": 2.4, "kinetic_energy_and_motion": "Ge 86%"}, {"frequency_cm-1": 141, "symmetry": "Ag", "allowed_in": "Raman", "gruneisen_parameter": 2.3, "slope_cm-1_per_GPa": 2.6, "kinetic_energy_and_motion": "Ge 100%; stretches Ni–Ge"}, {"frequency_cm-1": 141, "symmetry": "B2u", "allowed_in": "infrared", "gruneisen_parameter": 1.8, "slope_cm-1_per_GPa": 2.0, "kinetic_energy_and_motion": "Ge 75%, Ni 25%"}, {"frequency_cm-1": 144, "symmetry": "B2g", "allowed_in": "Raman", "gruneisen_parameter": 1.3, "slope_cm-1_per_GPa": 1.5, "kinetic_energy_and_motion": "Ge 73%, Ni 27%; stretches Ge–Ge"}, {"frequency_cm-1": 152, "symmetry": "B3u", "allowed_in": "infrared", "gruneisen_parameter": 2.7, "slope_cm-1_per_GPa": 3.3, "kinetic_energy_and_motion": "Ni 51%, Ge 49%; stretches Ni–Ge"}, {"frequency_cm-1": 157, "symmetry": "B3g", "allowed_in": "Raman", "gruneisen_parameter": 2.0, "slope_cm-1_per_GPa": 2.6, "kinetic_energy_and_motion": "Ge 96%; stretches Ge–Ge and Ni–Ge"}, {"frequency_cm-1": 167, "symmetry": "B3g", "allowed_in": "Raman", "gruneisen_parameter": 1.7, "slope_cm-1_per_GPa": 2.3, "kinetic_energy_and_motion": "Ge 86%; stretches Ge–Ge"}, {"frequency_cm-1": 175, "symmetry": "B2g", "allowed_in": "Raman", "gruneisen_parameter": 2.56, "slope_cm-1_per_GPa": 3.6, "kinetic_energy_and_motion": "Ni 75%, Ge 25%; stretches Ni–Ge"}, {"frequency_cm-1": 183, "symmetry": "B2u", "allowed_in": "infrared", "gruneisen_parameter": 2.27, "slope_cm-1_per_GPa": 3.4, "kinetic_energy_and_motion": "Ni 81%, Ge 19%; stretches Ni–Ge"}, {"frequency_cm-1": 200, "symmetry": "B1g", "allowed_in": "Raman", "gruneisen_parameter": 2.7, "slope_cm-1_per_GPa": 4.4, "kinetic_energy_and_motion": "Ge 67%, Ni 33%; stretches Ni–Ge and Ge–Ge"}, {"frequency_cm-1": 203, "symmetry": "B2g", "allowed_in": "Raman", "gruneisen_parameter": 2.5, "slope_cm-1_per_GPa": 4.1, "kinetic_energy_and_motion": "Ge 60%, Ni 40%; stretches Ni–Ge and Ge–Ge"}, {"frequency_cm-1": 204, "symmetry": "Ag", "allowed_in": "Raman", "gruneisen_parameter": 1.9, "slope_cm-1_per_GPa": 3.1, "kinetic_energy_and_motion": "Ge 73%, Ni 27%; stretches Ge–Ge"}, {"frequency_cm-1": 207, "symmetry": "Au", "allowed_in": "neither Raman nor infrared", "gruneisen_parameter": 2.41, "slope_cm-1_per_GPa": 4.0, "kinetic_energy_and_motion": "Ge 77%, Ni 23%; stretches Ge–Ge and Ni–Ge"}, {"frequency_cm-1": 211, "symmetry": "B1u", "allowed_in": "infrared", "gruneisen_parameter": 2.12, "slope_cm-1_per_GPa": 3.6, "kinetic_energy_and_motion": "Ni 60%, Ge 40%; stretches Ni–Ge"}, {"frequency_cm-1": 213, "symmetry": "B3u", "allowed_in": "infrared", "gruneisen_parameter": 2.1, "slope_cm-1_per_GPa": 3.6, "kinetic_energy_and_motion": "Ge 81%, Ni 19%; stretches Ge–Ge and Ni–Ge"}, {"frequency_cm-1": 214, "symmetry": "B1u", "allowed_in": "infrared", "gruneisen_parameter": 2.49, "slope_cm-1_per_GPa": 4.3, "kinetic_energy_and_motion": "Ge 55%, Ni 45%; stretches Ni–Ge"}, {"frequency_cm-1": 217, "symmetry": "B3g", "allowed_in": "Raman", "gruneisen_parameter": 1.7, "slope_cm-1_per_GPa": 3.0, "kinetic_energy_and_motion": "Ge 100%"}, {"frequency_cm-1": 219, "symmetry": "B1g", "allowed_in": "Raman", "gruneisen_parameter": 2.27, "slope_cm-1_per_GPa": 4.0, "kinetic_energy_and_motion": "Ge 59%, Ni 41%; stretches Ni–Ge"}, {"frequency_cm-1": 219, "symmetry": "B2u", "allowed_in": "infrared", "gruneisen_parameter": 2.24, "slope_cm-1_per_GPa": 4.0, "kinetic_energy_and_motion": "Ni 57%, Ge 43%; stretches Ni–Ge"}, {"frequency_cm-1": 242, "symmetry": "B3g", "allowed_in": "Raman", "gruneisen_parameter": 1.75, "slope_cm-1_per_GPa": 3.4, "kinetic_energy_and_motion": "Ge 100%; stretches Ge–Ge"}, {"frequency_cm-1": 252, "symmetry": "Ag", "allowed_in": "Raman", "gruneisen_parameter": 1.86, "slope_cm-1_per_GPa": 3.8, "kinetic_energy_and_motion": "Ni 73%, Ge 27%; stretches Ni–Ge"}, {"frequency_cm-1": 260, "symmetry": "B3g", "allowed_in": "Raman", "gruneisen_parameter": 2.11, "slope_cm-1_per_GPa": 4.5, "kinetic_energy_and_motion": "Ni 82%, Ge 18%; stretches Ni–Ge"}], "bulk_modulus_GPa": 123, "percent_change_of_axes_for_1_percent_of_volume": {"a": 0.39, "b": 0.29, "c": 0.32}}, "ground_state": {"method": "r²SCAN", "program": "dft", "energy_above_hull_meV_per_atom": 89, "magnetic_order": "none"}, "notes_on_the_results": {"notes": ["If it's really a metal, free electrons largely hide the infrared lines.", "A separate calculation of its harmonic spectrum, by frozen waves, found no imaginary mode at its own wavevectors.", "The remaining notes are on the crystal's structure and ground state.", "Another structure of this formula, one built by analogy with a form of NiSi₂, in space group Fm-3m, lies 26 meV per atom below the crystal."]}, "run_times": {"this_property": ["r²SCAN relaxation in a fixed cell, 6 runs (12 atoms, 560 k-points): from 15 s (2 steps) to 30 s (3 steps) on 16 vCPUs (AMD EPYC), summing to 2.1 min.", "r²SCAN DFPT Γ-point phonons with their ground state, 3 runs (12 atoms, 560 k-points): 37 to 47 min each on 16 vCPUs, summing to 2.2 h.", "Together these used 35 vCPU-hours."]}}